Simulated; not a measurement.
{"formula": "Co(VO)2(PO4)2", "space_group": "P2_1/c", "property": "lattice thermal conductivity", "of": {"temperature_K": 300}, "method": {"name": "the phonons' Boltzmann equation with three-phonon, four-phonon and isotope scattering but none by spins, and wave-like tunnelling between branches, on forces from r²SCAN+U", "program": "The DFT code, phono3py 4.13 and FourPhonon 1.3, with our own scripts for the force constants", "known_error": "In our test of r²SCAN near 300 K on 44 crystals that are bonded in three dimensions, it lay typically 13% above single crystals' measured values and 50% above polycrystals', and one in ten was off by a factor of 2. None of those was a metal or a magnet, or held hydrogen."}, "notes": ["The crystal is taken as perfectly ordered, and any mixing of its elements on one kind of site, as in a solid solution, would usually lower the conductivity, and greatly if their masses differ widely.", "The conductivity is a mean over directions, for the perfect lattice as it is at 0 K, whether or not that survives to this temperature.", "The force constants were fitted to the forces in 36 randomly displaced supercells, with Born charges found by perturbation theory with PBEsol+U, on the crystal as relaxed in that, with a U of 3.32 eV on Co and 2.4 eV on V.", "The strongest bonds set the cubic forces' share, which says little of a loosely held atom.", "The carriers' medians are weighted by the heat that each mode carries, and that of the free path needn't be the product of the other two. These medians follow whichever modes still carry the heat, so more scattering can raise them.", "Branches are counted from the lowest at each wavevector.", "The phonons' mesh has 245 wavevectors, and a listed mode's share of the heat is that of all its equivalent wavevectors together. The modes nearest Γ also stand for the longer waves that the mesh misses, so their shares, and those of the lowest frequencies, depend on the mesh.", "Tunnelling between branches is in the conductivity, and is left out of the shares of the heat and of the medians.", "An element's sites are numbered in the order in which the structure lists them.", "The heat capacity and the diffusivity too are the vibrations' alone.", "Wavevectors q are in the reciprocal axes of the conventional cell.", "The remaining notes are on the crystal's structure and ground state.", "In our tests on oxides, the gap in r²SCAN with a U missed measured ones by 0.5 eV on average, and was about as often too wide as too narrow.", "r²SCAN+U can choose the wrong magnetic order, or give one to a crystal that really has none."], "structure": {"cell": {"a": 7.289, "b": 7.304, "c": 7.356, "beta": 119.97}, "sites": [["Co", "2a", 0, 0, 0], ["V", "4e", 0.2623, 0.2228, 0.4611], ["P", "4e", 0.252, 0.6234, 0.249], ["O", "4e", 0.0538, 0.7489, 0.1452], ["O", "4e", 0.2274, 0.0027, 0.9058], ["O", "4e", 0.2358, 0.1609, 0.2328], ["O", "4e", 0.2658, 0.5083, 0.0849], ["O", "4e", 0.4406, 0.7512, 0.3601]], "relaxed_in": "r²SCAN+U (U = 2.3 eV on Co and 1 eV on V)", "starting_structure": "a calculated one from the Materials Project"}, "values": {"conductivity_W_per_m_K": 4.5, "conductivity_by_axis_W_per_m_K": {"a": 4.9, "b": 4.7, "c": 3.6}, "principal_conductivities_W_per_m_K": [3.6, 4.7, 5.2], "isotopically_pure_conductivity_W_per_m_K": 4.5, "conductivity_in_100_nm_grains_W_per_m_K": 3.3, "conductivity_by_axis_within_one_100_nm_grain_W_per_m_K": {"a": 3.5, "b": 3.5, "c": 2.9}, "frequency_below_which_heat_is_carried_in_100_nm_grains_cm-1": {"50%": 82, "90%": 324}, "percent_of_heat_by_the_lowest_three_branches_in_100_nm_grains": 57, "lattice_thermal_diffusivity_mm2_per_s": 1.8, "isochoric_heat_capacity_MJ_per_m3_K": 2.44, "heat_carriers": {"median_free_path_nm": 29, "median_speed_km_per_s": 3.6, "median_lifetime_ps": 6.5, "percent_of_heat_capacity_that_carries_half_the_heat": 0.62}, "frequency_below_which_heat_is_carried_cm-1": {"50%": 68, "90%": 254}, "percent_of_heat_by_frequency_cm-1": {"0 to 50": 31, "50 to 100": 37, "100 to 150": 11, "150 to 200": 7, "200 to 250": 4, "250 to 300": 2, "300 to 350": 2, "350 to 400": 1, "over 400": 5}, "percent_of_heat_by_branch": {"1": 24, "2": 30, "3": 15, "4": 2, "5": 2, "6": 2, "7 to 90": 25}, "modes_that_carry_the_most_heat": [{"branch": 1, "at": "q = (1/7, 0, 0)", "equivalent_wavevectors": 2, "frequency_cm-1": 28, "speed_km_per_s": 3.7, "lifetime_ps": 72, "percent_of_heat": 4.4}, {"branch": 2, "at": "q = (0, 1/7, 0)", "equivalent_wavevectors": 2, "frequency_cm-1": 29, "speed_km_per_s": 4.4, "lifetime_ps": 54, "percent_of_heat": 3.9}, {"branch": 2, "at": "q = (1/7, 0, 0)", "equivalent_wavevectors": 2, "frequency_cm-1": 34, "speed_km_per_s": 4.3, "lifetime_ps": 44, "percent_of_heat": 3.7}, {"branch": 3, "at": "q = (1/7, 0, 0)", "equivalent_wavevectors": 2, "frequency_cm-1": 62, "speed_km_per_s": 7.5, "lifetime_ps": 14, "percent_of_heat": 3.3}, {"branch": 2, "at": "q = (1/7, 1/7, 0)", "equivalent_wavevectors": 4, "frequency_cm-1": 42, "speed_km_per_s": 4.0, "lifetime_ps": 26, "percent_of_heat": 3.1}, {"branch": 3, "at": "q = (0, 1/7, 0)", "equivalent_wavevectors": 2, "frequency_cm-1": 40, "speed_km_per_s": 5.9, "lifetime_ps": 20, "percent_of_heat": 2.6}, {"branch": 2, "at": "q = (1/7, 1/7, −1/5)", "equivalent_wavevectors": 4, "frequency_cm-1": 43, "speed_km_per_s": 3.7, "lifetime_ps": 17, "percent_of_heat": 2.0}, {"branch": 1, "at": "q = (0, 1/7, 0)", "equivalent_wavevectors": 2, "frequency_cm-1": 27, "speed_km_per_s": 4.1, "lifetime_ps": 32, "percent_of_heat": 2.0}], "heat_capacity_weighted_anharmonic_linewidth_percent_of_frequency": 1.9, "cubic_forces_at_classical_thermal_displacements_percent_of_harmonic": 14, "four_phonon_percent_of_heat_carrying_phonons_scattering": 14, "tunnelling_percent_of_conductivity": 13}, "ground_state": {"method": "r²SCAN+U", "program": "dft", "energy_above_hull_meV_per_atom": 0, "magnetic_order": "antiferromagnetic"}, "notes_on_the_results": {"notes": ["The direction of the lowest principal value lies 8° from c.", "The forces are those of the antiferromagnetic state that was calculated, at 0 K. Its spins or orbitals then have less symmetry than the crystal, so the fit averages the force constants over their domains, and misses the harmonic forces by 0.4%. Heat that the spins carry is left out, and so is their scattering of phonons. That scattering would lower the lattice's part, above all where the spins are disordered. In our test at 300 K, MnF₂, MnO and MnTe, and NiO and Fe₂O₃ with a U, came out at 0.7 to 1.4 times their measured conductivities, but Cr₂O₃ at 3.4 times.", "The conductivity would be 18% higher without four-phonon scattering, and unchanged in the relaxation-time approximation.", "Our own correction for the longest sound waves, which phono3py's mesh samples poorly, gives 14% of the conductivity.", "The grains' walls are taken to scatter every phonon. The conductivity in grains includes 0.58 W/(m K) of tunnelling, which was calculated again with the walls' scattering added to the modes' widths. The values by axis within one grain include tunnelling.", "Tunnelling isn't calculated again for the mean values without four-phonon scattering and with one isotope of each element, but is held at 0.58 W/(m K).", "By the fitted force constants, the lowest optical mode at Γ is 94 cm⁻¹, with 91% of its kinetic energy on O (43% on O4 and 18% on O1); and the lowest mode of the waves that double the cell, at q = (1/2, 1/2, 1/2), is 74 cm⁻¹, with 70% of its kinetic energy on O (27% on O4 and 18% on O5) and 18% on Co. A mode can be low because its atoms are heavy, so these shares needn't show which atom is held most loosely.", "A separate calculation of its harmonic spectrum, by frozen waves, found no imaginary mode at its own wavevectors."]}, "run_times": {"this_property": ["Drawing of randomly displaced supercells: 6 s on 4 vCPUs (AMD EPYC).", "r²SCAN+U single point, 38 runs (spin-polarised): from 2.4 min (180 atoms, 4 k-points) to 25 min (300 atoms, 3 k-points) on 16 vCPUs (AMD EPYC), summing to 5.9 h.", "r²SCAN+U single point, 2 runs (300 atoms, 6 k-points, spin-polarised): 7.5 to 9.6 min each on 32 vCPUs (AMD EPYC).", "PBEsol+U single point, 3 runs (60 atoms, spin-polarised): from 35 s (18 k-points) to 94 s (60 k-points) on 16 vCPUs (AMD EPYC), summing to 2.8 min.", "PBEsol+U search for the lowest filling of the orbitals (60 atoms, 4 k-points, spin-polarised, light settings): 1.9 min on 16 vCPUs (AMD EPYC).", "PBEsol+U relaxation (60 atoms, 18 k-points, spin-polarised, 7 steps): 70 s on 16 vCPUs (AMD EPYC).", "PBEsol+U single point with band energies, 3 runs (60 atoms, 60 k-points, spin-polarised): from 1.8 min (bands at 11 k-points) to 2.9 min (bands at 38 k-points) on 16 vCPUs (AMD EPYC), summing to 7.3 min.", "PBEsol+U DFPT permittivity and Born charges with their ground state (60 atoms, 24 k-points, 96-point k-mesh for the field's response in a reduced basis, spin-polarised): 19 min on 32 vCPUs (AMD EPYC).", "phono3py and FourPhonon, phonon Boltzmann transport with three-phonon scattering and randomly sampled four-phonon processes, after a fit of force constants to given forces (30 atoms, 245 three-phonon q-points): 13 min on 16 vCPUs (AMD EPYC).", "Together these used 121 vCPU-hours."]}}